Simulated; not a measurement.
{"material": "amorphous SiO₂/largely crystalline HfO₂ with an oxide layer of 75% Ba and 25% La", "family": "dipole layers between amorphous silica and largely crystalline hafnia", "design": {"dopant": "Ba", "codopant": "La", "share": 25}, "added_cations_1e14_per_cm2": {"Ba": 5.44, "La": 1.81}, "method": "Learned potentials made this structure. NEP89 quenched the two films, and PET-MAD relaxed them, and then, with every mass set to 25 u, melted the middle of the stack at 5000 K, held it at 3200 K for 4.5 ps, cooled it to 1400 K in 9 ps and then to 100 K, and relaxed it. r²SCAN at 500 eV (PAW, Γ point, dipole correction) then relaxed it for up to 12 steps, towards 0.12 eV/Å. Atoms tagged 0 stayed where the potentials put them, and those tagged 2 moved as one body. The undoped stacks' and crystalline oxides' values were calculated beforehand in the DFT code, with the same PAW files. A threshold shift is the vacuum step of a blank, which is the same stack with a layer of HfO₂, less this stack's.", "check_against_measurements": "This method missed its check: for six elements, differences between mean shifts were 0.32 V off, where 0.25 was allowed and predicting no change gives 0.44. That supports a large change's direction, and not its size. The other quantities are unchecked. No measured shift was compared for Ba.", "limits": "There is no silicon channel, gate metal or fixed charge, and the layer was put at the interface by hand. The potentials have no explicit long-range electrostatics. PET-MAD's energies favour large dipoles more than r²SCAN's do, so it probably exaggerates differences between layers. The slab's free faces can set its gap. The melt's height is fixed by an assumed volume for each oxide, which the added thickness mostly repeats.", "note": "This is one small glass. Its step scatters from glass to glass by 0.6 to 1.2 V, depending on the layer, so only the mean of many is a prediction. A state's shares are as the DFT code divides it among the atoms, and another division would give other shares.", "zero_of_the_shifts": "The blank only adds HfO₂ to HfO₂, which should shift nothing, yet its vacuum step lies 0.26 ± 0.05 V from that of the stack with no layer, for an unknown cause. So the zero of these shifts is unsure by about that much, and those from the blank were mostly more negative than the measured ones.", "threshold_shift_of_all_cells_V": {"mean": -1.266, "standard_error": 0.076, "cells": 128, "mean_from_the_stack_with_no_layer": -1.001}, "r2SCAN": {"vacuum_step_hafnia_less_silica_eV": -0.889, "slab_gap_eV": 3.801, "highest_filled_state_shares": {"Si": 0.05, "O": 0.94, "Hf": 0.0, "La": 0.0, "Ba": 0.01}, "lowest_empty_state_shares": {"Si": 0.0, "O": 0.44, "Hf": 0.55, "La": 0.0, "Ba": 0.01}, "threshold_shift_V": -0.507, "largest_force_left_eV_per_angstrom": 0.099, "dopants": {"Ba": {"effective_coordination_number": 5.98, "oxygen_bond_angstrom": 2.704, "share_of_its_oxygens_on_Si": 0.29, "share_of_its_oxygens_on_Hf": 0.77}, "La": {"effective_coordination_number": 5.07, "oxygen_bond_angstrom": 2.422, "share_of_its_oxygens_on_Si": 0.17, "share_of_its_oxygens_on_Hf": 0.83}}, "Si_O_Si_bridges": 44, "oxygens_on_one_Si": 8, "O_O_bonds": 0}, "structure_from_the_learned_potentials": {"cell_angstrom": [10.5, 10.5, 30.0], "elements": "Si O O Si O O O O O O O O O O Si O O O O Si O Si O Si O O O Si O O Si O Si Si O O O O O Si O O Si Si Si Si Si O O O O O O Si Si O O O Si Si Si Si O O O O O O Si Si O O O O Hf O O Hf Hf O O Hf O O O O O Hf Hf O O Hf Hf O O Hf O O O O O Hf O O O Hf Hf Hf O O Hf O O O Hf O O O O O O O O Hf O Hf Hf Hf Hf O O O O O O O O Hf Hf Hf Hf O O O La O O O O O Ba Ba Ba La Ba O O Ba O Ba O", "tags": "10011111001101001000000010101101100110010001010000011001001111001111100122122122222111111222112121112121222112121222112211221121211122121222111111111111111111111", "positions_angstrom": [[5.383, 5.479, 10.164], [6.033, 1.217, 6.522], [3.886, 8.082, 8.838], [3.009, 4.723, 12.169], [1.27, 1.258, 12.137], [10.332, 6.835, 11.859], [9.042, 4.459, 11.811], [6.552, 4.366, 10.646], [4.447, 2.524, 8.249], [1.002, 2.716, 5.485], [3.184, 3.13, 12.597], [6.501, 0.031, 12.609], [8.086, 0.843, 8.208], [1.379, 7.815, 9.899], [3.244, 1.565, 8.778], [6.092, 9.52, 8.054], [1.325, 4.736, 12.09], [9.304, 9.105, 8.257], [6.905, 5.936, 6.251], [1.547, 9.244, 6.089], [5.449, 5.414, 8.501], [9.769, 4.477, 8.718], [0.288, 3.91, 7.618], [2.596, 6.413, 6.212], [4.701, 8.802, 13.334], [10.462, 9.365, 5.81], [7.931, 10.109, 10.454], [6.982, 0.121, 7.224], [7.439, 0.684, 15.982], [3.897, 4.918, 10.794], [2.14, 1.703, 6.1], [5.782, 6.763, 10.973], [1.533, 0.255, 15.637], [4.805, 9.402, 9.025], [7.857, 9.764, 6.156], [8.825, 3.387, 9.466], [1.155, 7.448, 15.119], [8.753, 5.523, 8.028], [1.642, 5.239, 5.614], [2.829, 1.733, 11.866], [5.622, 3.816, 6.35], [9.032, 7.354, 6.193], [8.516, 5.862, 6.464], [7.708, 0.628, 11.712], [4.952, 2.414, 6.698], [0.028, 0.423, 11.553], [9.152, 8.893, 6.622], [4.192, 6.049, 6.193], [2.104, 0.169, 5.548], [2.278, 7.878, 5.507], [9.487, 4.816, 5.603], [2.851, 1.952, 10.269], [10.212, 0.635, 9.951], [5.515, 5.344, 6.865], [2.284, 7.912, 8.589], [5.117, 9.567, 10.617], [2.138, 6.531, 7.767], [2.01, 1.713, 7.736], [8.946, 10.396, 9.198], [0.986, 7.955, 11.432], [10.448, 5.254, 11.425], [7.951, 3.622, 10.81], [3.814, 0.082, 8.616], [1.738, 9.137, 7.693], [0.15, 5.208, 9.841], [9.172, 0.642, 12.461], [3.426, 5.75, 13.343], [3.88, 0.606, 12.332], [4.991, 9.907, 12.194], [0.465, 4.179, 6.028], [3.65, 2.209, 5.751], [0.036, 0.202, 14.928], [7.412, 10.0, 24.448], [2.164, 2.989, 24.466], [9.274, 0.283, 16.662], [2.164, 9.994, 24.454], [4.608, 6.486, 24.515], [0.624, 8.073, 17.015], [6.036, 2.989, 22.974], [9.852, 2.993, 24.512], [7.412, 2.997, 24.442], [0.791, 9.995, 22.982], [9.853, 6.496, 24.506], [6.106, 6.417, 20.816], [4.248, 7.27, 15.735], [0.961, 9.844, 20.902], [0.212, 7.979, 19.047], [9.809, 2.448, 18.878], [7.714, 4.489, 20.372], [2.164, 6.496, 24.464], [4.608, 2.984, 24.51], [0.794, 2.996, 22.991], [4.423, 5.048, 20.274], [1.12, 1.628, 19.313], [10.177, 4.744, 22.696], [3.682, 6.154, 17.391], [2.2, 8.242, 22.502], [1.016, 10.142, 17.108], [3.649, 6.951, 20.495], [2.4, 7.522, 18.095], [7.448, 8.244, 22.497], [0.133, 5.783, 19.103], [10.175, 8.245, 22.69], [7.726, 3.472, 18.518], [2.203, 4.747, 22.509], [8.706, 8.244, 24.079], [3.456, 1.237, 24.087], [2.464, 0.81, 20.454], [5.939, 3.541, 20.776], [7.45, 4.752, 22.493], [1.936, 8.108, 20.221], [4.607, 9.987, 24.512], [0.934, 6.445, 20.881], [9.853, 9.994, 24.505], [8.703, 1.244, 24.076], [7.447, 1.245, 22.49], [10.255, 6.228, 17.159], [8.734, 6.029, 19.6], [10.176, 1.248, 22.692], [4.92, 1.238, 22.691], [2.018, 1.775, 15.828], [9.252, 3.283, 20.624], [4.926, 4.74, 22.699], [3.456, 8.236, 24.088], [6.176, 9.724, 20.869], [5.184, 8.249, 20.042], [8.704, 4.744, 24.079], [2.921, 7.794, 14.234], [6.038, 9.99, 22.98], [3.757, 2.127, 19.852], [2.889, 4.868, 19.07], [3.477, 9.59, 19.986], [2.2, 1.249, 22.502], [4.924, 8.238, 22.697], [5.752, 8.434, 18.179], [7.413, 6.496, 24.458], [7.215, 4.336, 15.532], [0.794, 6.495, 22.987], [6.042, 6.49, 22.985], [3.459, 4.738, 24.092], [7.204, 2.768, 16.627], [2.849, 4.759, 16.373], [0.423, 3.993, 18.29], [5.359, 2.28, 17.172], [5.651, 9.375, 15.787], [5.279, 5.478, 18.476], [2.67, 9.731, 15.04], [9.394, 2.366, 16.762], [8.903, 0.588, 18.655], [9.218, 8.752, 16.636], [0.496, 4.205, 15.528], [6.037, 6.071, 13.431], [6.161, 1.321, 19.511], [3.044, 2.819, 17.686], [9.27, 8.603, 13.953], [0.18, 9.325, 11.708], [7.493, 2.18, 11.373], [8.825, 9.035, 20.349], [2.234, 7.971, 12.371], [7.542, 6.439, 17.137], [7.02, 7.96, 14.976]]}, "structure_after_r2SCAN": {"cell_angstrom": [10.5, 10.5, 30.0], "elements": "Si O O Si O O O O O O O O O O Si O O O O Si O Si O Si O O O Si O O Si O Si Si O O O O O Si O O Si Si Si Si Si O O O O O O Si Si O O O Si Si Si Si O O O O O O Si Si O O O O Hf O O Hf Hf O O Hf O O O O O Hf Hf O O Hf Hf O O Hf O O O O O Hf O O O Hf Hf Hf O O Hf O O O Hf O O O O O O O O Hf O Hf Hf Hf Hf O O O O O O O O Hf Hf Hf Hf O O O La O O O O O Ba Ba Ba La Ba O O Ba O Ba O", "tags": "10011111001101001000000010101101100110010001010000011001001111001111100122122122222111111222112121112121222112121222112211221121211122121222111111111111111111111", "positions_angstrom": [[5.428, 5.39, 10.158], [6.033, 1.217, 6.522], [3.886, 8.082, 8.838], [3.097, 4.545, 12.084], [1.278, 1.225, 12.154], [10.515, 6.748, 11.906], [9.12, 4.423, 11.798], [6.619, 4.278, 10.603], [4.447, 2.524, 8.249], [1.002, 2.716, 5.485], [3.273, 2.982, 12.596], [6.504, 0.039, 12.601], [8.086, 0.843, 8.208], [1.352, 7.799, 9.867], [3.244, 1.565, 8.778], [6.092, 9.52, 8.054], [1.42, 4.571, 11.994], [9.304, 9.105, 8.257], [6.905, 5.936, 6.251], [1.547, 9.244, 6.089], [5.449, 5.414, 8.501], [9.769, 4.477, 8.718], [0.288, 3.91, 7.618], [2.596, 6.413, 6.212], [4.904, 8.634, 13.26], [10.462, 9.365, 5.81], [7.936, 10.087, 10.456], [6.982, 0.121, 7.224], [7.818, 0.205, 15.82], [3.958, 4.743, 10.707], [2.14, 1.703, 6.1], [5.801, 6.639, 11.022], [1.873, -0.128, 15.553], [4.805, 9.402, 9.025], [7.857, 9.764, 6.156], [8.878, 3.345, 9.453], [1.435, 7.157, 14.912], [8.753, 5.523, 8.028], [1.642, 5.239, 5.614], [2.854, 1.599, 11.87], [5.622, 3.816, 6.35], [9.032, 7.354, 6.193], [8.516, 5.862, 6.464], [7.756, 0.576, 11.743], [4.952, 2.414, 6.698], [0.068, 0.329, 11.592], [9.152, 8.893, 6.622], [4.192, 6.049, 6.193], [2.104, 0.169, 5.548], [2.278, 7.878, 5.507], [9.487, 4.816, 5.603], [2.855, 1.883, 10.281], [10.227, 0.563, 9.995], [5.515, 5.344, 6.865], [2.284, 7.912, 8.589], [5.179, 9.526, 10.593], [2.138, 6.531, 7.767], [2.01, 1.713, 7.736], [8.946, 10.387, 9.206], [1.138, 7.891, 11.436], [10.545, 5.186, 11.411], [8.028, 3.571, 10.81], [3.814, 0.082, 8.616], [1.738, 9.137, 7.693], [0.164, 5.212, 9.822], [9.209, 0.496, 12.506], [3.557, 5.55, 13.245], [3.847, 0.418, 12.322], [5.054, 9.81, 12.178], [0.465, 4.179, 6.028], [3.65, 2.209, 5.751], [0.406, -0.23, 14.801], [7.938, 9.521, 24.244], [2.691, 2.51, 24.261], [9.644, -0.152, 16.547], [2.691, 9.515, 24.249], [5.134, 6.007, 24.31], [1.004, 7.657, 16.84], [6.563, 2.51, 22.77], [10.378, 2.514, 24.307], [7.938, 2.517, 24.237], [1.318, 9.515, 22.778], [10.38, 6.017, 24.301], [6.607, 5.936, 20.604], [4.556, 6.881, 15.543], [1.461, 9.369, 20.699], [0.661, 7.505, 18.881], [10.276, 2.038, 18.679], [8.166, 4.081, 20.153], [2.69, 6.017, 24.26], [5.134, 2.505, 24.305], [1.32, 2.516, 22.786], [4.91, 4.598, 20.07], [1.572, 1.238, 19.202], [10.703, 4.265, 22.492], [4.098, 5.702, 17.196], [2.727, 7.763, 22.298], [1.347, 9.757, 17.019], [4.137, 6.485, 20.286], [2.81, 7.068, 17.894], [7.975, 7.764, 22.293], [0.582, 5.323, 18.902], [10.701, 7.766, 22.486], [8.15, 3.056, 18.312], [2.73, 4.267, 22.305], [9.233, 7.765, 23.875], [3.982, 0.758, 23.883], [2.942, 0.337, 20.248], [6.42, 3.08, 20.566], [7.976, 4.273, 22.288], [2.412, 7.63, 20.01], [5.134, 9.507, 24.308], [1.427, 5.96, 20.672], [10.38, 9.515, 24.3], [9.23, 0.765, 23.872], [7.974, 0.766, 22.286], [10.696, 5.795, 16.962], [9.188, 5.616, 19.384], [10.702, 0.768, 22.488], [5.447, 0.758, 22.486], [2.327, 1.402, 15.706], [9.757, 2.932, 20.382], [5.452, 4.261, 22.495], [3.982, 7.757, 23.883], [6.68, 9.25, 20.676], [5.659, 7.8, 19.852], [9.23, 4.265, 23.875], [3.206, 7.505, 14.084], [6.564, 9.511, 22.775], [4.241, 1.634, 19.643], [3.366, 4.408, 18.868], [3.96, 9.111, 19.763], [2.726, 0.77, 22.298], [5.45, 7.759, 22.492], [6.211, 8.064, 17.993], [7.94, 6.016, 24.254], [7.563, 3.918, 15.353], [1.321, 6.016, 22.783], [6.569, 6.011, 22.78], [3.986, 4.258, 23.888], [7.61, 2.343, 16.433], [3.305, 4.314, 16.159], [0.9, 3.548, 18.029], [5.784, 1.773, 16.977], [5.905, 9.041, 15.728], [5.733, 5.08, 18.258], [3.069, 9.379, 15.058], [9.77, 1.926, 16.572], [9.329, 0.186, 18.523], [9.583, 8.313, 16.542], [0.917, 3.736, 15.32], [6.221, 5.704, 13.438], [6.635, 0.855, 19.329], [3.484, 2.386, 17.511], [9.402, 8.334, 13.869], [0.342, 9.254, 11.76], [7.62, 2.144, 11.427], [9.316, 8.592, 20.16], [2.476, 7.855, 12.237], [7.973, 6.055, 16.961], [7.259, 7.581, 14.866]]}, "run_times": ["melt and quench of 2 cells with the learned potential PET-MAD, 64 runs (161 atoms): 2,527 to 5,559 s each on 4 vCPUs (AMD EPYC, Intel Xeon).", "r²SCAN relaxation, 128 runs (161 atoms): 138 to 1,475 s each on 16 vCPUs (AMD EPYC, Intel Xeon).", "HSE06 single point, 4 runs (161 atoms): 414 to 770 s each on 16 vCPUs (AMD EPYC, Intel Xeon)."]}